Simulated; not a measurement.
{"formula": "ScNb5", "space_group": "Cmmm", "property": "relaxed structure and formation energy", "method": {"name": "r²SCAN", "program": "dft", "known_error": "On alloys and other crystals with few anions or none in our tests, it missed measured formation enthalpies by 0.05 eV per atom and volumes by 1.5% on average. Its competing phases and elements may have used any of our builds. Put on one zero, their energies agreed within 0.13 meV per atom in nine of ten, but about one magnetic run in fifty ended in another state."}, "notes": ["A learned potential took the relaxation's first steps, and DFT finished it. No distortion of lower symmetry was looked for, except any that an order of spins or orbitals brings, so the crystal may be unstable against one.", "The hull is built from a list of measured and predicted phases of these elements, in the same method. Most of those were relaxed by a learned potential and then loosely by DFT, which in a few left the potential's cell as it was.", "In our tests the cohesive energies of 22 transition metals missed by 0.4 eV per atom on average, and a compound carries its elements' errors in proportion.", "The states at the Fermi level are averaged over about 0.1 eV.", "A label such as Nb1 counts that element's sites, in the structure's order.", "The formation energy is relative to hcp Sc (ferromagnetic in r²SCAN, unlike the real metal; the moments lower that metal by about 40 meV per Sc atom) and bcc Nb.", "Our list of phases has no other structure of this formula, so none was compared."], "structure": {"cell": {"a": 4.745, "b": 9.916, "c": 4.777}, "sites": [["Sc", "2a", 0, 0, 0], ["Nb", "2c", 0.5, 0, 0.5], ["Nb", "4i", 0, 0.3246, 0], ["Nb", "4j", 0, 0.1763, 0.5]], "relaxed_in": "r²SCAN", "before_relaxation": {"source": "a calculated one from the Alexandria database", "space_group": "Cmmm", "cell": {"a": 4.742, "b": 9.942, "c": 4.792}, "sites": [["Sc", "2a", 0, 0, 0], ["Nb", "2c", 0.5, 0, 0.5], ["Nb", "4i", 0, 0.3239, 0], ["Nb", "4j", 0, 0.1744, 0.5]]}}, "values": {"formation_energy_eV_per_atom": 0.107, "energy_above_hull_meV_per_atom": 107, "cohesive_energy_eV_per_atom": 5.92, "band_gap_eV": 0.0, "states_at_fermi_level_per_eV_per_atom": 1.45, "unenhanced_sommerfeld_coefficient_mJ_per_K2_per_mol_of_atoms": 3.41, "density_g_per_cm3": 7.53, "volume_Å3_per_atom": 18.73, "magnetic_order": "none", "dimensions_of_bonding": 3, "is_polar": false, "nearest_neighbours_Å": {"Nb–Nb": 2.79, "Sc–Nb": 2.94}, "neighbours": {"Sc": "14 Nb at 2.94 to 3.37 Å", "Nb1": "10 Nb (8 at 2.95 and 2 at 3.21 Å) and 4 Sc at 3.37 Å", "Nb2": "11 Nb (6 at 2.80 to 2.95 and 5 at 3.37 to 3.48 Å) and 3 Sc (2 at 2.94 and 1 at 3.22 Å)", "Nb3": "12 Nb at 2.79 to 3.50 Å and 2 Sc at 2.96 Å"}, "lowest_mixture_of_other_formulas": [{"formula": "Nb", "share_of_atoms": 0.833}, {"formula": "Sc", "share_of_atoms": 0.167}], "energy_above_that_mixture_meV_per_atom": 107}, "notes_on_the_results": {"notes": ["No lower state came from starting with parallel or opposed spins."]}, "run_times": {"relaxation_and_ground_state": ["The learned potential PET-MAD, first guess at the structure, which DFT may not use (6 atoms): 13 s on 4 vCPUs (AMD EPYC).", "r²SCAN single point, 14 runs: from 10 s (6 atoms, 288 k-points, light settings) to 30 s (12 atoms, 144 k-points, spin-polarised, light settings) on 4 vCPUs (Intel Xeon), summing to 4.3 min.", "r²SCAN relaxation (6 atoms, 320 k-points, 5 steps): 19 s on 4 vCPUs (Intel Xeon).", "r²SCAN relaxation (6 atoms, 864 k-points, 5 steps): 15 s on 16 vCPUs (Intel Xeon).", "r²SCAN single point with band energies (6 atoms, 420 k-points, bands at 342 k-points): 9 s on 16 vCPUs (Intel Xeon).", "Together these used 26 vCPU-minutes."]}}